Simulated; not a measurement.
{"formula": "NiFeO(PO4)", "space_group": "Pnma", "property": "electric field gradients and quadrupole couplings", "method": {"name": "r²SCAN+U (U = 2.4 eV on Ni and 2.5 eV on Fe)", "program": "our DFT code", "known_error": "In our tests on 74 crystals, none a known magnet or with a U, 83 quadrupole couplings lay typically 10% from the measured ones, but small ones can be far off, and in four salts with nearly degenerate d orbitals Fe's Mössbauer splittings were mostly 1.6 to 3 times too large."}, "notes": ["The gradients are for atoms at rest. Vzz is the tensor's principal value of largest size. A coupling is the size of eQVzz/h, for the isotope's tabulated quadrupole moment Q (Stone, IAEA, INDC(NDS)-0833, 2021). A site's number counts its element's sites in the structure's order.", "The gradient at Ni is less sure than the known error says. In our repeats of gradients over 0.3 × 10²¹ V/m² that passed our other checks, our DFT code's and VASP's sizes differed by over a quarter at 17 of 48 sites of Ni and 12 of 44 of Ir, against 4% of all others.", "The gradients are those of the magnetic state, whose order, uneven filling of the orbitals or slight distortion can give a site a gradient or an asymmetry that the structure's symmetry forbids. Where it makes a site's atoms differ, the largest is given. An NQR line leaves out the hyperfine field of that order, which would split it.", "The remaining notes are on the crystal's structure and ground state.", "In our tests on oxides, the gap in r²SCAN with a U missed measured ones by 0.5 eV on average, and was about as often too wide as too narrow.", "r²SCAN+U can choose the wrong magnetic order, or give one to a crystal that really has none."], "values": {"sites": {"Ni": {"Vzz_1e21_V_per_m2": 4.62, "asymmetry": 0.49, "isotope": "61Ni", "quadrupole_coupling_size_MHz": 18.1, "highest_NQR_line_MHz": 9.4}, "Fe": {"Vzz_1e21_V_per_m2": -7.77, "asymmetry": 0.42}, "P": {"Vzz_1e21_V_per_m2": -1.04, "asymmetry": 0.31}, "O1": {"Vzz_1e21_V_per_m2": 9.88, "asymmetry": 0.02, "Vzz_axis": "towards a neighbouring P", "isotope": "17O", "quadrupole_coupling_size_MHz": 6.11, "highest_NQR_line_MHz": 1.83}, "O2": {"Vzz_1e21_V_per_m2": 8.25, "asymmetry": 0.49, "Vzz_axis": "towards a neighbouring P", "isotope": "17O", "quadrupole_coupling_size_MHz": 5.11, "highest_NQR_line_MHz": 1.47}, "O3": {"Vzz_1e21_V_per_m2": 1.83, "asymmetry": 0.71, "Vzz_axis": "towards a neighbouring Fe", "isotope": "17O", "quadrupole_coupling_size_MHz": 1.13, "highest_NQR_line_MHz": 0.314}, "O4": {"Vzz_1e21_V_per_m2": 9.5, "asymmetry": 0.68, "Vzz_axis": "towards a neighbouring P", "isotope": "17O", "quadrupole_coupling_size_MHz": 5.88, "highest_NQR_line_MHz": 1.64}}}, "structure": {"cell": {"a": 7.203, "b": 6.402, "c": 7.507}, "sites": [["Ni", "4a", 0, 0, 0], ["Fe", "4c", 0.1426, 0.25, 0.2924], ["P", "4c", 0.3699, 0.25, 0.8567], ["O", "4c", 0.0421, 0.25, 0.5268], ["O", "4c", 0.1923, 0.25, 0.9725], ["O", "4c", 0.3976, 0.25, 0.3535], ["O", "8d", 0.1327, 0.5568, 0.235]], "relaxed_in": "r²SCAN+U (U = 2.4 eV on Ni and 2.5 eV on Fe)", "starting_structure": "a measured one from the Crystallography Open Database"}, "ground_state": {"method": "r²SCAN+U", "program": "our DFT code", "energy_above_hull_meV_per_atom": 0, "magnetic_order": "antiferromagnetic"}, "notes_on_the_results": {"notes": ["By Löwdin's projections, O1's p orbital along the axis of Vzz holds 1.58 electrons, and the two across it 1.80 each on average; O2's p orbital along the axis of Vzz holds 1.58 electrons, and the two across it 1.80 each on average; O4's p orbital along the axis of Vzz holds 1.58 electrons, and the two across it 1.80 each on average. These counts move charge from anions to cations, so they compare only between sites with like neighbours, and to about 0.03 electron. In our tests such counts followed large changes of a gradient, but not always those of about 10%."]}, "run_times": {"this_property": ["Our DFT code, r²SCAN+U single point with electric field gradients (32 atoms, 120 k-points, spin-polarised): 60 s on 16 vCPUs (AMD EPYC).", "Our DFT code, r²SCAN+U single point (32 atoms, 120 k-points, spin-polarised): 70 s on 16 vCPUs (AMD EPYC).", "Together these used 35 vCPU-minutes."]}}